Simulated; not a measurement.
{"formula": "La3Ni4Zn7", "space_group": "C2/m", "property": "optical response and colour of a metal", "method": {"name": "r²SCAN", "program": "dft", "known_error": "In our tests on 21 metals, its reflectance near 633 nm missed the measured one by 4 percentage points in the median, but by 19 to 28 in copper, TiN and AuAl₂, and in an earlier test by 38 in VN."}, "notes": ["The spectrum is that of independent particles, without local fields or spin–orbit coupling. The free electrons' damping isn't calculated, but taken as 0.1 eV. The transitions between bands are smeared by 0.1 eV, and their lifetimes, which would smooth peaks and dips, are left out.", "A reflectance is a flat surface's at normal incidence, and the colour is that of its mirror reflection in daylight. They and ε are means over polarisations. The film is free-standing and has that mean ε, and the sunlight is AM1.5G. The sphere is far smaller than the wavelength, and a value for a range is a mean over photon energy.", "r²SCAN misplaces the f levels of La, so the transitions from or to them are unreliable.", "The lowest plasmon is taken as the first energy at which ε₁ rises through zero with an ε₂ under 2, or under 5 if that zero is sharp. The strongest peak of energy loss can lie far higher. Over 8 eV ε₁ often grazes zero, so the plasmon can be many eV wide, and another zero could have counted. Its energy hasn't been tested against measurement."], "structure": {"cell": {"a": 14.986, "b": 4.284, "c": 9.113, "beta": 123.12}, "sites": [["La", "2a", 0, 0, 0], ["La", "4i", 0.3021, 0, 0.2982], ["Ni", "4i", 0.1067, 0, 0.8243], ["Ni", "4i", 0.3253, 0, 0.694], ["Zn", "2c", 0, 0, 0.5], ["Zn", "4i", 0.1355, 0, 0.408], ["Zn", "4i", 0.3233, 0, 0.9825], ["Zn", "4i", 0.4946, 0, 0.7133]], "relaxed_in": "r²SCAN", "starting_structure": "a calculated one from the Alexandria database"}, "values": {"unscreened_plasma_energy_of_free_electrons_eV": 3.29, "least_unscreened_plasma_energy_over_polarisations_eV": 2.53, "polarisation_of_plasmon_and_onset": "in the direction in which the crystal conducts best", "lowest_plasmon_eV": 12.79, "interband_onset_eV": null, "reflectance_percent": {"450 nm": 58, "550 nm": 59, "633 nm": 62, "650 nm": 62}, "permittivity_at_633_nm": {"ε1": -7.2, "ε2": 22}, "interband_ε2": {"0.5 eV": 94, "0.75 eV": 53, "1 eV": 40, "1.25 eV": 33, "1.5 eV": 28, "2 eV": 21, "3 eV": 12, "5 eV": 5.9}, "plasmonic_quality_−ε1/ε2_at_633_nm": 0.33, "colour_CIELAB": {"L*": 82, "a*": 0, "b*": 2, "C*": 2}, "sunlight_absorbed_by_an_opaque_piece_percent": 36, "daylight_through_a_10_nm_film_percent": 23, "width_of_hyperbolic_range_eV": 0.0, "absorption_of_a_small_sphere_in_water_um2_per_um3": {"400 to 700 nm": 16, "700 to 1350 nm": 4.7}, "mean_interband_ε2_from_800_to_2500_nm": 45}, "ground_state": {"method": "r²SCAN", "program": "dft", "energy_above_hull_meV_per_atom": 66, "magnetic_order": "none"}, "notes_on_the_results": {"notes": ["The free electrons' plasma energy is 3.29 eV (4.0 along b, 3.2 nearly perpendicular to the bc plane and 2.5 at 5° from c). The plasmon is given for light polarised in the direction in which the crystal conducts best. With the transitions between bands, the lowest plasmon lies at 12.79 eV, where that polarisation's ε₁ rises through zero and ε₂, with the free electrons' part, is 0.73.", "For light polarised in the direction in which the crystal conducts best, the ε₂ of the transitions between bands is already over 1 at 0.3 eV, the lowest energy that is looked at, so no onset is given. A clear window, in which it stays under 1 just above the plasmon, is looked for only where the plasmon lies under 5 eV.", "At 633 nm, depending on the polarisation, the reflectance runs from 58 to 65%, a contrast of 7 points.", "The absorption of a small sphere of it in water has no strong, clear peak between 0.5 and 5 eV, but rises to 90 μm² per μm³ by 5 eV. The sphere's plasmon needs ε₁ near −3.5 and a small ε₂."]}, "run_times": {"this_property": ["r²SCAN single point with independent-particle optics (14 atoms, 240 k-points, 120-point k-mesh for the optics, 226 bands, k·p interpolation between the k-points): 55 s on 16 vCPUs (AMD EPYC)."]}}